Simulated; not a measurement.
{"material": "amorphous Al₇₁Si₂₉ oxide", "family": "silicate glasses and oxynitrides", "design": {"base": "Al", "second": "Si", "second_percent": 29, "third": null, "third_percent": 0, "fourth": null, "fourth_percent": 0, "nitrogen": 0}, "nominal_atomic_percent": {"Al": 26.84, "O": 62.19, "Si": 10.96}, "method": "One cell of this glass, which learned potentials quenched from the melt and DFT then relaxed. One cell's values scatter about the glass's. Springs kept the hot anions from pairing. So fast a quench leaves more disorder than a real glass has, and the composition may really crystallise or unmix. VASP then calculated the cells in r²SCAN+rVV10 at one k-point, without spin. A cell counts as relaxed if no force is over 0.15 eV/Å. A learned potential proposes how the ions follow a strain or a field, and directions in which it slides are pinned. That can leave one cell's modulus a fifth too high. The moduli are Voigt's averages, an upper bound. Neighbours are counted within 1.32 times the cation's usual distance to its three nearest anions, and their means are over the cations. The mean bond length averages each kind of bond's median. The formation energy is from the elements' crystals and molecules, whose runs had their own cutoff and k-meshes, with no correction. The electrons' responses are plain r²SCAN's. The spectrum is of independent electrons on a finer mesh, with the empty bands raised by HSE06's shift. Tauc's line is fitted where α is 30,000 to 200,000 per cm, and no gap is given where it ends well below the cells' lowest transitions. The index is at 633 nm, from ε∞ in a finite field, with that spectrum's dispersion.", "check_against_measurements": {"summary": "Against measurements on dense films and bulk glasses of oxides and oxynitrides, this method's mean error, and its root-mean-square error in a change, were: density 1% low and 5% (45 cases); Young's modulus 18% low and 21% (29 cases); index 1% high and 3% (34 cases); dielectric constant κ 3% low and 37% (76 cases); Tauc gap 13% low and 23% (31 cases, and 1 with no value). Over amorphous materials of all sorts, they were 1% high and 2% for 50 bond lengths, and 1% high and 13% for 53 coordination numbers. No formation energy or thermal conductivity was compared.", "properties": {"density": {"bar": "met", "least_change_taken_as_resolved": "12%"}, "Young's modulus": {"bar": "missed, with an error in a change of 21% (23% among films), against a bar of 11% and 64% for predicting no change", "least_change_taken_as_resolved": "26%"}, "refractive index": {"bar": "missed, with an error in a change of 4.1% among films, against a bar of 3.5% and 19% for predicting no change", "least_change_taken_as_resolved": "7%"}, "dielectric constant κ": {"bar": "missed, with an error in a change of 37% (45% among films), against a bar of 15% and 90% for predicting no change", "least_change_taken_as_resolved": "45%"}, "Tauc gap": {"bar": "missed, with an error in a change of 23%, against a bar of 9% and 39% for predicting no change", "least_change_taken_as_resolved": "26%"}, "mean bond length": {"bar": "missed, with an error in a change of 2.7% among films, against a bar of 2% and 22% for predicting no change", "least_change_taken_as_resolved": "4%"}, "mean coordination number": {"bar": "missed, with an error in a change of 13% (15% among films), against a bar of 10% and 69% for predicting no change", "least_change_taken_as_resolved": "17%"}}}, "atoms_in_the_cell": {"Al": 28, "O": 64, "Si": 11}, "density_g_per_cm3": 2.898, "youngs_modulus_gpa": 129.231, "mean_coordination": 4.462, "mean_bond_length_angstrom": 1.765, "formation_energy_ev_per_atom": -3.121, "static_dielectric_constant": 6.65, "refractive_index": 1.618, "tauc_gap_ev": 5.958, "bulk_modulus_gpa": 91.357, "shear_modulus_gpa": 51.11, "electronic_dielectric_constant": 2.584, "hse06_gap_between_levels_at_gamma_ev": 5.236, "failures": [], "structure_from_the_learned_potential": {"cubic_cell_side_angstrom": 10.628, "positions_angstrom": {"Al": [[2.231, 4.275, 0.743], [4.417, 0.875, 3.287], [0.658, 3.423, 9.193], [7.509, 0.888, 3.99], [10.095, 5.675, 5.593], [1.976, 1.296, 10.423], [1.239, 9.204, 9.323], [4.267, 6.456, 7.652], [7.88, 6.324, 10.564], [0.411, 7.119, 0.731], [8.122, 9.42, 6.43], [6.03, 3.233, 4.337], [4.912, 7.017, 0.271], [6.882, 8.359, 4.392], [4.453, 4.457, 2.509], [0.442, 8.19, 6.388], [3.824, 4.137, 5.884], [10.559, 10.427, 4.674], [2.298, 6.152, 9.612], [9.918, 1.902, 2.63], [9.967, 6.505, 8.762], [1.001, 2.618, 6.237], [8.47, 3.661, 6.113], [1.159, 7.899, 3.703], [7.643, 4.08, 1.589], [4.041, 10.132, 0.413], [9.615, 0.86, 10.268], [8.585, 3.746, 9.219]], "O": [[6.207, 3.903, 2.606], [5.792, 10.242, 10.349], [6.242, 1.252, 8.204], [5.868, 5.975, 7.279], [9.547, 6.896, 10.478], [2.085, 4.476, 9.501], [8.212, 5.799, 1.762], [7.242, 10.026, 4.987], [3.582, 7.996, 7.254], [5.49, 9.501, 8.1], [5.34, 8.139, 3.658], [2.302, 0.136, 1.195], [3.232, 5.269, 6.984], [4.166, 8.434, 1.126], [1.268, 2.796, 0.313], [3.377, 0.014, 4.324], [7.594, 4.505, 10.433], [9.713, 9.294, 5.714], [5.806, 1.502, 4.088], [6.525, 7.315, 0.025], [3.725, 1.468, 10.191], [2.333, 3.312, 5.164], [3.111, 9.548, 9.441], [8.212, 5.399, 6.171], [2.47, 4.439, 2.594], [5.172, 3.436, 9.01], [7.61, 3.357, 7.723], [0.782, 9.221, 7.709], [8.104, 6.544, 8.548], [1.561, 9.128, 5.24], [3.995, 6.548, 9.475], [5.262, 3.114, 6.393], [9.651, 2.416, 9.527], [3.577, 2.363, 2.971], [7.319, 7.825, 6.166], [3.264, 10.57, 6.968], [0.768, 8.862, 0.555], [7.661, 2.776, 4.893], [10.23, 6.75, 7.069], [10.243, 3.774, 6.027], [0.846, 2.387, 3.218], [6.123, 2.154, 0.489], [0.637, 6.912, 5.021], [1.025, 7.273, 9.293], [4.981, 0.24, 1.771], [1.12, 0.9, 5.555], [10.538, 7.126, 2.443], [9.36, 0.931, 4.034], [10.043, 4.72, 8.9], [8.211, 7.709, 3.539], [4.622, 6.197, 1.917], [4.654, 4.435, 4.353], [1.311, 2.49, 7.893], [7.885, 0.42, 10.302], [7.466, 0.461, 2.251], [0.59, 9.624, 3.106], [7.991, 9.921, 8.06], [2.741, 7.647, 3.162], [9.443, 5.315, 3.987], [0.657, 0.297, 9.729], [1.819, 6.051, 0.728], [4.064, 3.871, 0.728], [10.269, 0.609, 1.365], [8.86, 2.944, 1.858]], "Si": [[7.362, 6.452, 7.102], [2.234, 3.087, 3.489], [0.837, 10.124, 1.581], [4.773, 2.722, 10.417], [6.671, 10.438, 8.876], [4.213, 7.668, 2.634], [6.012, 2.77, 7.792], [2.447, 10.458, 5.585], [6.569, 0.592, 0.926], [9.067, 6.485, 2.975], [3.897, 9.406, 7.924]]}}, "structure_relaxed_by_dft": {"cubic_cell_side_angstrom": 10.616, "positions_angstrom": {"Al": [[2.223, 4.262, 0.746], [4.404, 0.879, 3.283], [0.656, 3.415, 9.185], [7.496, 0.886, 3.992], [10.085, 5.67, 5.592], [1.974, 1.289, 10.383], [1.248, 9.184, 9.31], [4.26, 6.444, 7.646], [7.868, 6.326, 10.546], [0.41, 7.111, 0.742], [8.12, 9.406, 6.427], [6.025, 3.233, 4.327], [4.9, 7.014, 0.267], [6.87, 8.357, 4.397], [4.446, 4.459, 2.506], [0.446, 8.181, 6.382], [3.82, 4.133, 5.879], [10.55, 10.418, 4.667], [2.287, 6.136, 9.596], [9.896, 1.898, 2.625], [9.956, 6.503, 8.758], [1.009, 2.611, 6.24], [8.465, 3.655, 6.1], [1.154, 7.894, 3.703], [7.633, 4.082, 1.583], [4.033, 10.128, 0.409], [9.599, 0.856, 10.255], [8.574, 3.745, 9.207]], "O": [[6.202, 3.907, 2.603], [5.779, 10.234, 10.34], [6.247, 1.251, 8.193], [5.857, 5.954, 7.267], [9.537, 6.892, 10.472], [2.087, 4.459, 9.49], [8.197, 5.799, 1.758], [7.234, 10.019, 4.993], [3.588, 7.988, 7.24], [5.5, 9.49, 8.091], [5.333, 8.142, 3.651], [2.302, 0.141, 1.184], [3.216, 5.262, 6.979], [4.154, 8.431, 1.117], [1.26, 2.781, 0.311], [3.368, 0.013, 4.314], [7.584, 4.507, 10.418], [9.709, 9.28, 5.708], [5.796, 1.501, 4.079], [6.512, 7.316, 0.019], [3.723, 1.466, 10.174], [2.334, 3.297, 5.163], [3.114, 9.543, 9.431], [8.209, 5.391, 6.165], [2.458, 4.441, 2.599], [5.169, 3.442, 9.0], [7.603, 3.36, 7.711], [0.82, 9.218, 7.688], [8.09, 6.534, 8.546], [1.559, 9.115, 5.225], [3.981, 6.542, 9.463], [5.253, 3.106, 6.381], [9.636, 2.409, 9.506], [3.567, 2.364, 2.96], [7.31, 7.817, 6.164], [3.28, 10.569, 6.957], [0.788, 8.842, 0.556], [7.657, 2.765, 4.886], [10.203, 6.758, 7.064], [10.241, 3.765, 6.034], [0.838, 2.376, 3.211], [6.121, 2.156, 0.491], [0.643, 6.898, 5.02], [1.021, 7.266, 9.277], [4.973, 0.244, 1.771], [1.12, 0.9, 5.555], [10.52, 7.127, 2.45], [9.348, 0.928, 4.032], [10.037, 4.718, 8.896], [8.2, 7.696, 3.555], [4.611, 6.196, 1.911], [4.647, 4.435, 4.35], [1.319, 2.463, 7.899], [7.872, 0.409, 10.288], [7.464, 0.449, 2.256], [0.591, 9.621, 3.101], [8.0, 9.907, 8.057], [2.73, 7.645, 3.152], [9.436, 5.299, 3.986], [0.646, 0.279, 9.724], [1.808, 6.037, 0.724], [4.056, 3.871, 0.733], [10.247, 0.608, 1.36], [8.863, 2.956, 1.841]], "Si": [[7.352, 6.441, 7.095], [2.223, 3.083, 3.486], [0.836, 10.116, 1.572], [4.767, 2.723, 10.407], [6.68, 10.429, 8.882], [4.203, 7.668, 2.626], [6.008, 2.769, 7.782], [2.446, 10.443, 5.583], [6.553, 0.586, 0.936], [9.054, 6.475, 2.978], [3.906, 9.399, 7.914]]}}, "run_times": ["melt and quench on the learned potential PET-MAD-S 1.6, 2 runs (98 atoms): 3,080 to 6,019 s each on 4 vCPUs (AMD EPYC, Intel Xeon).", "r²SCAN+rVV10 relaxation in VASP, 6 runs (98 to 103 atoms): 172 to 508 s each on 16 vCPUs (AMD EPYC, Intel Xeon).", "r²SCAN response to a field in VASP, 4 runs (98 to 103 atoms): 371 to 885 s each on 16 vCPUs (AMD EPYC, Intel Xeon).", "r²SCAN+rVV10 force constants in VASP, 4 runs (98 to 103 atoms): 312 to 561 s each on 16 vCPUs (AMD EPYC, Intel Xeon).", "r²SCAN+rVV10 elastic constants in VASP, 5 runs (98 to 103 atoms): 598 to 781 s each on 16 vCPUs (AMD EPYC, Intel Xeon).", "HSE06 levels in VASP, 4 runs (98 to 103 atoms): 103 to 508 s each on 16 vCPUs (AMD EPYC, Intel Xeon).", "r²SCAN optical spectrum in VASP, 4 runs (98 to 103 atoms): 369 to 544 s each on 16 vCPUs (AMD EPYC, Intel Xeon).", "melt and quench on the learned potential PET-MAD-S 1.6 (with VASP's single points, to correct its pressure), 4 runs (98 to 103 atoms): 3,840 to 7,487 s each on 4 vCPUs (AMD EPYC, Intel Xeon).", "r²SCAN+rVV10 elastic constants in VASP, with no result: 821 s on 16 vCPUs (AMD EPYC)."]}